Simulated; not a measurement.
{"formula": "WMoTeSe3", "space_group": "P-6m2", "property": "electronic permittivity and Born charges", "method": {"name": "HSE06 perturbation theory, with the ions held, on the structure from r²SCAN+rVV10", "program": "dft", "known_error": "In our tests of HSE06 on 19 crystals without moments, the electronic permittivity was typically 2% from the measured one, and at worst 35% too low."}, "notes": ["The indices and the reflectance, at normal incidence, hold well below the gap and above the vibrations, and the polarisability is by Clausius and Mossotti's relation. A single permittivity is a mean over directions, and the single index and the reflectance follow from the mean electronic permittivity. The principal indices are listed lowest first, and the birefringence is their spread.", "Tensors have x along a and y in the plane of a and b, and a Born tensor is that of the atom at its site's listed position, with a row for each direction of the field. An element's sites are numbered in the structure's order.", "The structure's stability wasn't tested in HSE06.", "The values leave out spin–orbit coupling.", "The remaining notes are on the crystal's structure and ground state.", "Without spin–orbit coupling, a narrow gap in r²SCAN+rVV10 of a compound of Sb, Te, Hg or Tl can be too wide as well as too narrow."], "caution": "Some of these results are doubtful; see the notes after them.", "structure": {"cell": {"a": 3.356, "c": 26.845}, "sites": [["W", "2g", 0, 0, 0.2426], ["Mo", "1c", "1/3", "2/3", 0], ["Mo", "1d", "1/3", "2/3", 0.5], ["Te", "2g", 0, 0, 0.4304], ["Se", "2g", 0, 0, 0.0611], ["Se", "2h", "1/3", "2/3", 0.1813], ["Se", "2h", "1/3", "2/3", 0.304]], "relaxed_in": "r²SCAN+rVV10", "starting_structure": "a calculated one from the Alexandria database"}, "values": {"electronic_permittivity": 12.8, "refractive_index": 3.58, "principal_refractive_indices": [2.579, 3.991, 3.991], "birefringence": 1.412, "reflectance_below_the_gap": 0.318, "electronic_polarisability_Å3_per_formula_unit": 24.9, "electronic_permittivity_tensor": [[15.9, 0, 0], [0, 15.9, 0], [0, 0, 6.65]], "born_charges_e": [{"site": "W", "mean": -1.03, "tensor": [[-1.19, 0, 0], [0, -1.19, 0], [0, 0, -0.73]]}, {"site": "Mo1", "mean": -1.45, "tensor": [[-1.75, 0, 0], [0, -1.75, 0], [0, 0, -0.84]]}, {"site": "Mo2", "mean": -2.49, "tensor": [[-3.33, 0, 0], [0, -3.33, 0], [0, 0, -0.82]]}, {"site": "Te", "mean": 1.24, "tensor": [[1.66, 0, 0], [0, 1.66, 0], [0, 0, 0.4]]}, {"site": "Se1", "mean": 0.73, "tensor": [[0.88, 0, 0], [0, 0.88, 0], [0, 0, 0.44]]}, {"site": "Se2", "mean": 0.51, "tensor": [[0.59, 0, 0], [0, 0.59, 0], [0, 0, 0.34]]}, {"site": "Se3", "mean": 0.52, "tensor": [[0.59, 0, 0], [0, 0.59, 0], [0, 0, 0.38]]}]}, "ground_state": {"method": "r²SCAN+rVV10", "program": "dft", "energy_above_hull_meV_per_atom": 26, "magnetic_order": "none"}, "notes_on_the_results": {"notes": ["Those differ slightly, which adds to the error of any difference between the runs, and can by itself fail a check.", "The field's k-mesh was a little too coarse. So HSE06's response is corrected by two thirds of the change that r²SCAN shows from that mesh to a converged one, since HSE06's electronic permittivity changed by about that share in our tests. Uncorrected, the mean electronic permittivity is 12.64.", "Where the gap without exact exchange is narrow or closed, as it is here, HSE06's electronic permittivity can be far off."]}, "run_times": {"this_property": ["HSE06 single point (12 atoms, 49 k-points): 13 s on 16 vCPUs (AMD EPYC).", "HSE06 DFPT permittivity and Born charges with their ground state (12 atoms, 49 k-points): 8.3 min on 32 vCPUs (Intel Xeon).", "r²SCAN DFPT permittivity and Born charges with their ground state (12 atoms, 49 k-points): 80 s on 16 vCPUs (Intel Xeon).", "r²SCAN DFPT permittivity and Born charges with their ground state (12 atoms, 242 k-points, further k-points of its own for the field's response): 70 s on 16 vCPUs (Intel Xeon).", "Together these used 5.1 vCPU-hours."]}}